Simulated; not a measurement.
{"formula": "Cd4Be3Si3O12Se", "space_group": "P-43n", "property": "phonon spectrum", "method": {"name": "harmonic phonons by finite displacements in r²SCAN", "program": "The DFT code for the forces and phonopy 4.13 for the interpolation, with our own scripts for the force constants and sums", "known_error": "In our tests of r²SCAN on insulators without moments, the highest optical frequency at Γ, without any longitudinal shift, was typically 1.3% from the measured one (91 crystals) and the entropy at 298 K 1.2% (62), with nine in ten within about 6 and 4%, but one soft polar mode was 30% too low."}, "notes": ["The force constants are from frozen waves at 4 distinct wavevectors, on a superlattice that is at least 17 Å across.", "The LO–TO splitting is from Born charges and ε∞ found by perturbation theory with r²SCAN.", "The sums over the modes are given whether or not the crystal survives to each temperature, and leave out anharmonicity and thermal expansion.", "An instability between the calculated wavevectors could be missed, as could a weak one to a uniform strain.", "The Debye temperature is that of a Debye spectrum with the same mean frequency, and can lie far from the usual one, which rests on the sound waves.", "The dispersion's lines are in the reciprocal axes of the conventional cell, and run from Γ up to the wave that doubles the primitive cell. A point with * is interpolated, which is least sure for the lowest branches, and can make a real mode imaginary. At ζ = 0 the longitudinal modes have their shift for that direction. Only the lowest and the highest modes are listed, and … stands for the rest.", "The remaining notes are on the crystal's structure and ground state.", "The gap in r²SCAN is typically 20 to 30% too narrow, by our tests."], "values": {"has_imaginary_modes": false, "highest_frequency_cm-1": 1024, "optical_frequencies_at_gamma_cm-1": [59, 59, 59, 77, 77, 77, 83, 83, 83, 89, 89, 89, 102, 102, 102, 113, 113, 113, 117, 117, 118, 118, 134, 149, 149, 149, 155, 171, 171, 171, 190, 190, 190, 193, 193, 193, 204, 204, 204, 204, 204, 204, 237, 237, 252, 261, 261, 261, 288, 308, 308, 315, 315, 315, 317, 317, 317, 341, 341, 341, 347, 347, 347, 381, 416, 416, 416, 425, 425, 425, 436, 436, 498, 498, 498, 500, 500, 500, 503, 503, 512, 512, 512, 533, 546, 546, 546, 565, 565, 588, 590, 590, 590, 661, 661, 708, 708, 708, 713, 713, 713, 735, 742, 742, 742, 762, 762, 762, 771, 771, 771, 912, 915, 915, 915, 917, 926, 926, 926, 932, 932, 932, 945, 945, 946, 946, 946, 963, 963, 963, 986, 986, 1022, 1022, 1022], "frequencies_at_zone_boundary_cm-1": {"M": [51, 53, 58, 58, 63, 63, 67, 70, 79, 79, 87, 91, 97, 97, 100, 100, 105, 105, 106, 108, 117, 119, 120, 120, 136, 136, 143, 154, 155, 155, 161, 165, 181, 181, 183, 183, 189, 190, 192, 192, 193, 193, 198, 200, 228, 235, 235, 260, 264, 264, 281, 281, 283, 285, 285, 306, 306, 307, 333, 333, 349, 362, 369, 369, 371, 372, 377, 399, 405, 405, 406, 420, 429, 433, 450, 450, 473, 492, 492, 509, 509, 509, 515, 524, 528, 528, 553, 554, 560, 560, 566, 568, 569, 569, 569, 611, 660, 690, 697, 697, 705, 720, 720, 724, 725, 726, 730, 737, 750, 750, 777, 777, 793, 793, 908, 911, 915, 915, 915, 924, 933, 933, 934, 939, 944, 944, 946, 946, 952, 958, 963, 963, 975, 999, 1004, 1020, 1022, 1022], "X": [52, 52, 54, 54, 69, 69, 75, 75, 81, 81, 90, 90, 90, 90, 92, 92, 100, 100, 112, 112, 116, 116, 127, 127, 129, 129, 134, 134, 161, 161, 167, 167, 177, 177, 181, 181, 193, 193, 194, 194, 196, 196, 211, 211, 224, 224, 252, 252, 263, 263, 279, 279, 292, 292, 300, 300, 306, 306, 323, 323, 351, 351, 358, 358, 381, 381, 383, 383, 391, 391, 427, 427, 450, 450, 455, 455, 481, 481, 496, 496, 506, 506, 519, 519, 529, 529, 538, 538, 554, 554, 561, 561, 575, 575, 604, 604, 675, 675, 698, 698, 710, 710, 720, 720, 727, 727, 742, 742, 770, 770, 772, 772, 775, 775, 914, 914, 914, 914, 924, 924, 926, 926, 936, 936, 941, 941, 944, 944, 955, 955, 964, 964, 985, 985, 1018, 1018, 1020, 1020], "R": [63, 63, 63, 63, 65, 65, 65, 65, 65, 65, 88, 88, 88, 88, 88, 88, 117, 117, 117, 117, 117, 117, 138, 138, 153, 153, 153, 153, 153, 153, 153, 153, 153, 153, 192, 192, 192, 192, 192, 192, 193, 193, 220, 220, 220, 220, 220, 220, 277, 277, 277, 277, 287, 287, 287, 287, 287, 287, 358, 358, 358, 358, 358, 358, 366, 366, 413, 413, 413, 413, 413, 413, 447, 447, 447, 447, 447, 447, 467, 467, 529, 529, 529, 529, 546, 546, 546, 546, 546, 546, 576, 576, 576, 576, 576, 576, 693, 693, 693, 693, 693, 693, 733, 733, 733, 733, 733, 733, 751, 751, 751, 751, 808, 808, 914, 914, 914, 914, 914, 914, 940, 940, 940, 940, 946, 946, 946, 946, 946, 946, 971, 971, 1004, 1004, 1004, 1004, 1004, 1004]}, "dispersion_cm-1": {"(ζ, 0, 0)": {"ζ = 0": [0, 0, 0, 59, 59, 59, 77, 77, 77, 83, 83, 83, 89, 89, 89, 102, 102, 102, 113, 113, 117, 117, 118, 118, 132, 134, 149, 149, 149, 155, "…", 946, 946, 963, 963, 963, 986, 986, 1012, 1022, 1022, 1022], "ζ = 1/4*": [31, 31, 58, 59, 59, 61, 76, 76, 80, 81, 85, 85, 86, 86, 91, 99, 102, 102, 114, 115, 116, "…", 985, 985, 1014, 1021, 1021, 1021], "ζ = 1/2": [52, 52, 54, 54, 69, 69, 75, 75, 81, 81, 90, 90, 90, 90, 92, 92, 100, 100, 112, 112, 116, 116, 127, 127, 129, 129, 134, 134, 161, 161, "…", 955, 955, 964, 964, 985, 985, 1018, 1018, 1020, 1020]}, "(ζ, ζ, 0)": {"ζ = 0": [0, 0, 0, 59, 59, 59, 77, 77, 77, 83, 83, 83, 89, 89, 89, 102, 102, 102, 113, 113, 117, 117, 118, 118, 132, 134, 149, 149, 149, 155, "…", 946, 946, 963, 963, 963, 986, 986, 1012, 1022, 1022, 1022], "ζ = 1/4*": [38, 41, 54, 60, 67, 69, 74, 77, 79, 81, 83, 86, 88, 88, 94, "…", 993, 1009, 1019, 1021, 1024], "ζ = 1/2": [51, 53, 58, 58, 63, 63, 67, 70, 79, 79, 87, 91, 97, 97, 100, 100, 105, 105, 106, 108, "…", 975, 999, 1004, 1020, 1022, 1022]}, "(ζ, ζ, ζ)": {"ζ = 0": [0, 0, 0, 59, 59, 59, 77, 77, 77, 83, 83, 83, 89, 89, 89, 102, 102, 102, 113, 113, 117, 117, 118, 118, 132, 134, 149, 149, 149, 155, "…", 946, 946, 963, 963, 963, 986, 986, 1012, 1022, 1022, 1022], "ζ = 1/4*": [46, 46, 56, 56, 70, 71, 72, 72, 76, 76, 86, 89, 89, 91, 97, 99, 101, 101, 112, 112, 114, 114, 124, 124, "…", 966, 991, 991, 1007, 1016, 1016, 1024], "ζ = 1/2": [63, 63, 63, 63, 65, 65, 65, 65, 65, 65, 88, 88, 88, 88, 88, 88, 117, 117, 117, 117, 117, 117, 138, 138, 153, 153, 153, 153, 153, 153, 153, 153, 153, 153, 192, 192, 192, 192, 192, 192, 193, 193, 220, 220, 220, 220, 220, 220, 277, 277, 277, 277, 287, 287, 287, 287, 287, 287, 358, 358, 358, 358, 358, 358, 366, 366, 413, 413, 413, 413, 413, 413, "…", 914, 914, 914, 914, 914, 914, 940, 940, 940, 940, 946, 946, 946, 946, 946, 946, 971, 971, 1004, 1004, 1004, 1004, 1004, 1004]}}, "density_of_states": {"bin_width_cm-1": 100, "percent_of_modes": [12, 19, 10, 10, 8, 12, 3, 10, 0, 14, 3]}, "mean_frequency_cm-1": 458, "mean_frequency_by_element_cm-1": {"Cd": 121, "Be": 666, "Si": 593, "O": 511, "Se": 156}, "debye_temperature_of_the_mean_frequency_K": 879, "widest_gap_cm-1": 100, "branch_groups": [{"branches": 96, "range_cm-1": [0, 611], "kinetic_energy_percent": {"O": 54, "Cd": 25, "Si": 11}}, {"branches": 18, "range_cm-1": [660, 808], "kinetic_energy_percent": {"Be": 68, "O": 24}}, {"branches": 24, "range_cm-1": [908, 1024], "kinetic_energy_percent": {"O": 68, "Si": 27}}], "zero_point_energy_meV_per_atom": 85.2, "vibrational_free_energy_meV_per_atom": {"50 K": 85, "100 K": 83, "200 K": 74, "298 K": 59, "600 K": -21, "1000 K": -178}, "vibrational_entropy_J_per_K_mol_atoms": {"50 K": 1.7, "100 K": 5.3, "200 K": 12.2, "298 K": 18.1, "600 K": 31.7, "1000 K": 43.4}, "isochoric_heat_capacity_J_per_K_mol_atoms": {"50 K": 3.4, "100 K": 7.3, "200 K": 12.8, "298 K": 16.6, "600 K": 21.9, "1000 K": 23.7}, "isochoric_specific_heat_at_298_K_J_per_g_K": 0.46, "mean_on_site_force_constant_N_per_m": {"Cd": 138, "Be": 252, "Si": 743, "O": 323, "Se": 130}, "rms_displacement_along_one_axis_at_298_K_Å": {"Cd": 0.093, "Be": 0.08, "Si": 0.068, "O": 0.09, "Se": 0.094}, "rms_displacement_along_one_axis_at_0_K_Å": {"Cd": 0.04, "Be": 0.058, "Si": 0.041, "O": 0.057, "Se": 0.042}}, "structure": {"cell": {"a": 8.516}, "sites": [["Cd", "8e", 0.1767, 0.1767, 0.1767], ["Be", "6c", 0.25, 0.5, 0], ["Si", "6d", 0.25, 0, 0.5], ["O", "24i", 0.0679, 0.3552, 0.645], ["Se", "2a", 0, 0, 0]], "relaxed_in": "r²SCAN", "starting_structure": "a calculated one from the Materials Project"}, "ground_state": {"method": "r²SCAN", "program": "dft", "energy_above_hull_meV_per_atom": 0, "magnetic_order": "none"}, "notes_on_the_results": {"notes": ["The optical frequencies at Γ are without the shift of the longitudinal modes, which takes none above the highest.", "The zone's boundary is listed only where a wave doubles the cell. The softest mode there has 61% of its kinetic energy on Cd and 25% on Se. Se moves furthest."]}, "run_times": {"this_property": ["r²SCAN single point (46 atoms, 32 k-points): 33 s on 4 vCPUs (AMD EPYC).", "r²SCAN single point, 56 runs: from 24 s (46 atoms, 32 k-points) to 2.5 min (92 atoms, 16 k-points) on 16 vCPUs, summing to 54 min.", "r²SCAN DFPT permittivity and Born charges with their ground state (46 atoms, 3×3×3 k-mesh, further k-points of its own for the field's response): 32 s on 16 vCPUs (AMD EPYC).", "phonopy, phonon spectrum and thermal properties from given force constants (46 atoms): 5 s on 4 vCPUs (AMD EPYC).", "phonopy, phonon density of states from given force constants (46 atoms): 3 s on 4 vCPUs (AMD EPYC).", "phonopy, phonon dispersion from given force constants (46 atoms): 3 s on 4 vCPUs (AMD EPYC).", "Together these used 15 vCPU-hours."]}}